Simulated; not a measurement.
{"formula": "KLiTiS3", "space_group": "C2/c", "property": "Bader charges", "method": {"name": "r²SCAN, with Bader's analysis of the density", "program": "our DFT code", "known_error": "In our tests on over 100 crystals, our DFT code's and VASP's mean charges of an element differed by 0.01 e in the median, and by about 0.3 e at most, in perchlorates, where our DFT code's match a calculation with all the electrons."}, "notes": ["Sites are numbered by element in the order of the structure's list, and are given only where an element's atoms differ by 0.05 e or more.", "A Bader charge is not an oxidation state: in a salt it's usually smaller, and in an alloy it also counts how the atoms share the space.", "Our own script averages the atoms' charges, and gives any maximum of the density on a bond between two like atoms of a non-metal or metalloid to those atoms.", "The remaining notes are on the crystal's structure and ground state.", "The gap in r²SCAN is typically 20 to 30% too narrow, by our tests."], "structure": {"cell": {"a": 6.657, "b": 12.508, "c": 6.49, "beta": 100.72}, "sites": [["K", "4e", 0, 0.2444, 0.25], ["Li", "4e", 0, 0.9297, 0.25], ["Ti", "4e", 0, 0.5569, 0.25], ["S", "4e", 0, 0.7334, 0.25], ["S", "8f", 0.238, 0.467, 0.5049]], "relaxed_in": "r²SCAN", "starting_structure": "a calculated one, made by putting other elements into a structure from the Materials Project or the Crystallography Open Database and relaxing it with the learned potential PET-OMat"}, "values": {"mean_charges_e": {"K": 0.84, "Li": 0.9, "Ti": 1.84, "S": -1.19}, "charges_of_unlike_sites_e": {"S1": -1.15, "S2": -1.21}, "mean_basin_volumes_Å3": {"K": 21.0, "Li": 3.7, "Ti": 9.6, "S": 32.8}}, "ground_state": {"method": "r²SCAN", "program": "our DFT code", "energy_above_hull_meV_per_atom": 0, "magnetic_order": "none"}, "run_times": {"this_property": ["Our DFT code, r²SCAN single point with Bader charges (12 atoms, 160 k-points): 25 s on 4 vCPUs (Intel Xeon)."]}}